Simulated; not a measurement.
{"formula": "Co3Cr3Te2O16", "space_group": "Cm", "property": "Bader charges", "method": {"name": "r²SCAN+U (U = 2.3 eV on Co and 1 eV on Cr), with Bader's analysis of the density", "program": "our DFT code", "known_error": "In our tests on over 100 crystals, our DFT code's and VASP's mean charges of an element differed by 0.01 e in the median, and by about 0.3 e at most, in perchlorates, where our DFT code's match a calculation with all the electrons."}, "notes": ["Sites are numbered by element in the order of the structure's list, and are given only where an element's atoms differ by 0.05 e or more.", "A Bader charge is not an oxidation state: in a salt it's usually smaller, and in an alloy it also counts how the atoms share the space.", "Our own script averages the atoms' charges, and gives any maximum of the density on a bond between two like atoms of a non-metal or metalloid to those atoms.", "The values leave out spin–orbit coupling.", "The remaining notes are on the crystal's structure and ground state.", "In our tests on oxides, the gap in r²SCAN with a U missed measured ones by 0.5 eV on average, and was about as often too wide as too narrow.", "r²SCAN+U can choose the wrong magnetic order, or give one to a crystal that really has none."], "values": {"mean_charges_e": {"Co": 1.55, "Cr": 1.99, "Te": 3.38, "O": -1.09}, "charges_of_unlike_sites_e": {"Cr1": 2.05, "Cr2": 1.97, "O1": -1.13, "O2": -0.96, "O3": -0.92, "O4": -1.21, "O5": -0.98, "O6": -1.03, "O7": -1.13, "O8": -1.05, "O9": -1.17, "O10": -1.16, "O11": -1.08, "O12": -1.06}, "mean_basin_volumes_Å3": {"Co": 7.3, "Cr": 7.2, "Te": 8.9, "O": 12.3}}, "structure": {"cell": {"a": 9.912, "b": 5.755, "c": 9.038, "beta": 91.74}, "sites": [["Co", "2a", 0, 0, 0], ["Co", "4b", 0.0841, 0.256, 0.4987], ["Cr", "2a", 0.3396, 0, 0.4849], ["Cr", "4b", 0.255, 0.2576, 0.9907], ["Te", "2a", 0.509, 0, 0.2194], ["Te", "2a", 0.8422, 0, 0.7158], ["O", "2a", 0.0078, 0, 0.613], ["O", "2a", 0.168, 0, 0.9108], ["O", "2a", 0.1687, 0, 0.4099], ["O", "2a", 0.3429, 0, 0.1103], ["O", "2a", 0.5015, 0, 0.5986], ["O", "2a", 0.652, 0, 0.376], ["O", "2a", 0.6905, 0, 0.857], ["O", "2a", 0.8392, 0, 0.1016], ["O", "4b", 0.0893, 0.2521, 0.1142], ["O", "4b", 0.2571, 0.2509, 0.6103], ["O", "4b", 0.414, 0.2808, 0.8685], ["O", "4b", 0.4309, 0.2217, 0.3647]], "relaxed_in": "r²SCAN+U (U = 2.3 eV on Co and 1 eV on Cr)", "starting_structure": "a calculated one from the Materials Project"}, "ground_state": {"method": "r²SCAN+U", "program": "our DFT code", "energy_above_hull_meV_per_atom": 113, "magnetic_order": "antiferromagnetic"}, "run_times": {"this_property": ["Our DFT code, r²SCAN+U single point with Bader charges (48 atoms, 96 k-points, spin-polarised): 15 min on 16 vCPUs (AMD EPYC)."]}}